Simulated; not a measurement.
{"formula": "ZnGeSb2", "space_group": "I-42d", "property": "band gap under pressure", "method": {"name": "r²SCAN+rVV10, from cells of slightly less and more volume with the shape and atoms relaxed, at 0 K", "program": "dft", "known_error": "In our tests of r²SCAN on nine mostly stiff crystals without moments, the gap's dE/d ln V was on average 1.0 eV from the measured one and its dE/dP 7 meV per GPa, though a soft crystal's error per GPa can be many times that."}, "notes": ["The remaining notes are on the crystal's structure and ground state.", "With spin–orbit coupling a gap in r²SCAN+rVV10 is usually too narrow, so it needn't be nearer the real one than the gap without."], "caution": "Some of these results are doubtful; see the notes after them.", "structure": {"cell": {"a": 6.089, "c": 12.104}, "sites": [["Zn", "4a", 0, 0, 0], ["Ge", "4b", 0, 0, 0.5], ["Sb", "8d", 0.2455, 0.25, 0.125]], "relaxed_in": "r²SCAN+rVV10", "starting_structure": "a calculated one, made by putting other elements into a structure from the Materials Project or the Crystallography Open Database and relaxing it with the learned potential PET-OMat"}, "values": {"gap_slope_with_pressure_meV_per_GPa": 105, "gap_slope_with_log_volume_eV": -5.83, "least_direct_gap_slope_with_log_volume_eV": -5.83, "hydrostatic_bulk_modulus_GPa": 55.5}, "ground_state": {"method": "r²SCAN+rVV10", "program": "dft", "energy_above_hull_meV_per_atom": 15, "band_gap_eV": 0.23, "band_gap_with_spin_orbit_eV": 0.0, "magnetic_order": "none"}, "notes_on_the_results": {"notes": ["With 1% less and more volume (steps of 0.01 in ln V), and the shape and atoms relaxed, the pressure changes by +0.57 and −0.54 GPa, which is a bulk modulus of 55.5 GPa. Each 1% of volume changes a by 0.34% and c by 0.32%.", "The r²SCAN+rVV10 gap changes by +59 meV when squeezed and by −58 meV when stretched, so dE/d ln V is −5.83 eV and dE/dP is 105.0 meV per GPa.", "The gap stays direct, so the least direct gap has nearly the same slope.", "Spin–orbit coupling closes the gap in r²SCAN+rVV10, so these values, which leave it out, may be far off.", "The remaining notes are on the crystal's structure and ground state.", "In r²SCAN+rVV10, a gap as narrow as this crystal's is often half the real one, or less."]}, "run_times": {"this_property": ["r²SCAN+rVV10 relaxation in a fixed cell, 5 runs (8 atoms, 200 k-points): from 4 s (1 step) to 8 s (2 steps) on 16 vCPUs (AMD EPYC), summing to 31 s.", "r²SCAN+rVV10 single point with band energies, 3 runs (8 atoms, 5×5×5 k-mesh, bands at 70 k-points): 15 to 16 s each on 4 vCPUs (AMD EPYC), summing to 47 s.", "Together these used 11 vCPU-minutes."]}}